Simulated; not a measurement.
{"formula": "CaCo3Ge2", "space_group": "P6/mmm", "property": "optical response and colour of a metal", "method": {"name": "r²SCAN", "program": "dft", "known_error": "In our tests on 21 metals, its reflectance near 633 nm missed the measured one by 4 percentage points in the median, but by 19 to 28 in copper, TiN and AuAl₂, and in an earlier test by 38 in VN."}, "notes": ["The spectrum is that of independent particles, without local fields or spin–orbit coupling. The free electrons' damping isn't calculated, but taken as 0.1 eV. The transitions between bands are smeared by 0.1 eV, and their lifetimes, which would smooth peaks and dips, are left out.", "A reflectance is a flat surface's at normal incidence, and the colour is that of its mirror reflection in daylight. They and ε are means over polarisations. The film is free-standing and has that mean ε, and the sunlight is AM1.5G. The sphere is far smaller than the wavelength, and a value for a range is a mean over photon energy.", "These are the figures of the magnetic order that is given, and can change much with that order. The plasma energy and colour can be far off if the moments are false.", "The lowest plasmon is taken as the first energy at which ε₁ rises through zero with an ε₂ under 2, or under 5 if that zero is sharp. The strongest peak of energy loss can lie far higher. Over 8 eV ε₁ often grazes zero, so the plasmon can be many eV wide, and another zero could have counted. Its energy hasn't been tested against measurement.", "The remaining notes are on the crystal's structure and ground state.", "r²SCAN puts the magnetic metals Cr, Fe and Co too low in energy beside many of their compounds, so one that has been made can seem unstable, most of all where that element is among its competing phases.", "r²SCAN can give a metal moments that are too large, or that the real one lacks, and can choose the wrong order."], "structure": {"cell": {"a": 5.254, "c": 3.703}, "sites": [["Ca", "1a", 0, 0, 0], ["Co", "3g", 0.5, 0, 0.5], ["Ge", "2c", "1/3", "2/3", 0]], "relaxed_in": "r²SCAN", "starting_structure": "a calculated one from the Alexandria database"}, "values": {"unscreened_plasma_energy_of_free_electrons_eV": 3.26, "least_unscreened_plasma_energy_over_polarisations_eV": 2.65, "polarisation_of_plasmon_and_onset": "along c", "lowest_plasmon_eV": 17.02, "interband_onset_eV": null, "reflectance_percent": {"450 nm": 45, "550 nm": 46, "633 nm": 49, "650 nm": 50}, "permittivity_at_633_nm": {"ε1": -1.3, "ε2": 14}, "interband_ε2": {"0.5 eV": 62, "0.75 eV": 39, "1 eV": 39, "1.25 eV": 27, "1.5 eV": 18, "2 eV": 14, "3 eV": 11, "5 eV": 7.8}, "plasmonic_quality_−ε1/ε2_at_633_nm": 0.1, "colour_CIELAB": {"L*": 74, "a*": 2, "b*": 2, "C*": 3}, "sunlight_absorbed_by_an_opaque_piece_percent": 44, "daylight_through_a_10_nm_film_percent": 33, "width_of_hyperbolic_range_eV": 0.0, "absorption_of_a_small_sphere_in_water_um2_per_um3": {"400 to 700 nm": 19, "700 to 1350 nm": 6.5}, "mean_interband_ε2_from_800_to_2500_nm": 35}, "ground_state": {"method": "r²SCAN", "program": "dft", "energy_above_hull_meV_per_atom": 140, "magnetic_order": "antiferromagnetic"}, "notes_on_the_results": {"notes": ["The free electrons' plasma energy is 3.26 eV (2.6 across c and 4.2 along c). The plasmon is given for light polarised along c, where the crystal conducts best. That polarisation's ε₁ first rises through zero at 3.79 eV, but with an ε₂ of 8.1 that is too damped to count as a plasmon. The lowest zero that is sharp, or has little loss, is the plasmon at 17.02 eV.", "Up to 8 eV, the mean ε₂ of the transitions between bands has local peaks of 9.3 at 4.6 eV and 6.7 at 7.1 eV. For light polarised along c, the ε₂ of the transitions between bands is already over 1 at 0.3 eV, the lowest energy that is looked at, so no onset is given. A clear window, in which it stays under 1 just above the plasmon, is looked for only where the plasmon lies under 5 eV.", "At 633 nm, by axis, ε is −0.28 + 12i across c and −3.4 + 19i along c. Depending on the polarisation, it reflects 45% across c and 56% along c, a contrast of 11 points.", "The absorption of a small sphere of it in water has no strong, clear peak between 0.5 and 5 eV, but rises to 52 μm² per μm³ by 5 eV. The sphere's plasmon needs ε₁ near −3.5 and a small ε₂.", "From 2.09 eV to 3.79 eV, ε₁ is negative for one polarisation and positive for another, and that is the widest of several such stretches. But to count as hyperbolic it has to be larger in size than ε₂ in both, and no such range is 0.05 eV wide. Within that stretch it comes nearest at 2.57 eV, where ε is 2.9 + 9.8i across c and −4.8 + 16i along c."]}, "run_times": {"this_property": ["r²SCAN single point with independent-particle optics (12 atoms, 700 k-points, 185 bands, k·p interpolation between the k-points, spin-polarised): 2.0 min on 16 vCPUs (Intel Xeon)."]}}